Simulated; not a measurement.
{"formula": "La5RhS4", "space_group": "I4/mmm", "property": "orbital make-up of the electronic states", "method": {"name": "r²SCAN+rVV10, with Löwdin's projections of the states", "program": "our DFT code", "known_error": "In our tests on 61 crystals, our DFT code and VASP agreed within 0.05 eV on a centre and 1 point on a share nine times in ten, but another choice of orbitals often changes a share by 10 to 60% of itself, and typically moves a centre by 0.1 eV, or by 0.3 for an early metal's d and 0.7 for a metal's p."}, "notes": ["Our DFT code projects the states on free atoms' orbitals, made orthogonal by Löwdin's method, and our own script averages over energy, so counts and shares are approximate.", "A shell's centre is the mean energy of the middle 80% of its filled states, over all its element's atoms, and its marks are the means around their 10% and 90% points. Its count includes its share of the bonds, so a formally empty shell has one too.", "Energies are from the Fermi level, and states are counted down to −12 eV, or −17 for La 5d and S 3p. A shell may have gaps between its marks, so its centre is a mean and needn't be a level. Weight in a distant band can pull a mark far out, and the centre too.", "Densities of states are of both spins, and are converged to about 5%, except beside narrow peaks and in dips. Those at the Fermi level are averaged over about 0.1 eV, so beside a steep edge they take in its tail.", "The rest of the states lies in shells that aren't named, such as most elements' outer s, or in no orbital, as between the atoms. Most metals' empty p shells aren't projected on, so their neighbours' counts and shares take in part of that weight.", "The d shell of La is wide enough to take in part of the neighbours' states, so its weight in the filled states and at the Fermi level can be too high.", "The f shell of La is empty in the free atom, so its count is mixed in from other states, and its weight in the filled states and at the Fermi level depends much on the projection."], "values": {"filled_shells": {"La 5d": {"electrons_per_atom": 2.0, "centre_eV": null, "lower_mark_eV": null, "upper_mark_eV": -0.3}, "La 4f": {"electrons_per_atom": 0.2, "centre_eV": -2.47, "lower_mark_eV": -4.7, "upper_mark_eV": -0.2}, "Rh 4d": {"electrons_per_atom": 8.4, "centre_eV": -2.53, "lower_mark_eV": -3.1, "upper_mark_eV": -1.9}, "S 3p": {"electrons_per_atom": 4.5, "centre_eV": -4.57, "lower_mark_eV": -5.4, "upper_mark_eV": -3.9}}, "states_at_the_fermi_level_per_eV_per_atom": 0.6, "mean_states_per_eV_per_atom_in_ranges_from_the_fermi_level": {"−1.5 to 0 eV": 0.32, "−0.3 to 0 eV": 0.53, "0 to 0.3 eV": 0.63, "0 to 1.5 eV": 0.85}, "shares_at_the_fermi_level_percent": {"La 5d": 70, "La 4f": 11, "Rh 4d": 4, "S 3p": 4, "the rest": 11}, "states_at_the_fermi_level_per_eV_per_atom_of_its_element": {"La 5d": 0.85, "La 4f": 0.14, "Rh 4d": 0.24, "S 3p": 0.057}}, "structure": {"cell": {"a": 4.162, "c": 29.369}, "sites": [["La", "2a", 0, 0, 0], ["La", "4e", 0, 0, 0.2018], ["La", "4e", 0, 0, 0.4018], ["Rh", "2b", 0, 0, 0.5], ["S", "4e", 0, 0, 0.1015], ["S", "4e", 0, 0, 0.3018]], "relaxed_in": "r²SCAN+rVV10", "starting_structure": "a calculated one from the Alexandria database"}, "ground_state": {"method": "r²SCAN+rVV10", "program": "our DFT code", "energy_above_hull_meV_per_atom": 37, "magnetic_order": "none"}, "notes_on_the_results": {"notes": ["Part of La 5d lies far down, among the s bands, which pull its lower mark down to −8.5 eV, and can pull its centre too, which comes out at −3.16 eV, so neither is given as a value.", "Within 1.5 eV of the Fermi level the density of states, per eV and atom and averaged over about 0.1 eV, is highest (1.89) at the upper end of that range. Within 1.5 eV of the Fermi level it is lowest (0.15) at the lower end of that range."]}, "run_times": {"this_property": ["Our DFT code, r²SCAN+rVV10 single point with density of states (10 atoms, 9×9×9 k-mesh, 16×16×16 k-mesh for the density of states): 45 s on 16 vCPUs (AMD EPYC)."]}}